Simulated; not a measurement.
{"material": "amorphous Ta₇₄Bi₁₄Ti₁₂ oxide", "family": "optical oxide films and glasses", "design": {"base": "Ta", "second": "Bi", "second_percent": 14, "third": "Ti", "third_percent": 12, "fourth": null, "fourth_percent": 0}, "nominal_atomic_percent": {"Bi": 4.24, "O": 69.7, "Ta": 22.42, "Ti": 3.64}, "method": "One cell of this glass, which learned potentials quenched from the melt and DFT then relaxed. One cell's values scatter about the glass's. Springs kept the hot anions from pairing. So fast a quench leaves more disorder than a real glass has, and the composition may really crystallise or unmix. VASP then calculated the cells in r²SCAN+rVV10 at one k-point, without spin. A cell counts as relaxed if no force is over 0.15 eV/Å. A learned potential proposes how the ions follow a strain or a field, and directions in which it slides are pinned. That can leave one cell's modulus a fifth too high. The moduli are Voigt's averages, an upper bound. Neighbours are counted within 1.32 times the cation's usual distance to its three nearest anions, and their means are over the cations. The mean bond length averages each kind of bond's median. The formation energy is from the elements' crystals and molecules, whose runs had their own cutoff and k-meshes, with no correction. The electrons' responses are plain r²SCAN's. The spectrum is of independent electrons on a finer mesh, with the empty bands raised by HSE06's shift. Tauc's line is fitted where α is 30,000 to 200,000 per cm, and no gap is given where it ends well below the cells' lowest transitions. The index is at 633 nm, from ε∞ in a finite field, with that spectrum's dispersion.", "check_against_measurements": {"summary": "Against measurements on dense films and bulk glasses of oxides and oxynitrides, this method's mean error, and its root-mean-square error in a change, were: density 1% low and 5% (45 cases); Young's modulus 18% low and 21% (29 cases); index 1% high and 3% (34 cases); dielectric constant κ 3% low and 37% (76 cases); Tauc gap 13% low and 23% (31 cases, and 1 with no value). Over amorphous materials of all sorts, they were 1% high and 2% for 50 bond lengths, and 1% high and 13% for 53 coordination numbers. No formation energy or thermal conductivity was compared.", "properties": {"density": {"bar": "met", "least_change_taken_as_resolved": "12%"}, "Young's modulus": {"bar": "missed, with an error in a change of 21% (23% among films), against a bar of 11% and 64% for predicting no change", "least_change_taken_as_resolved": "26%"}, "refractive index": {"bar": "missed, with an error in a change of 4.1% among films, against a bar of 3.5% and 19% for predicting no change", "least_change_taken_as_resolved": "7%"}, "dielectric constant κ": {"bar": "missed, with an error in a change of 37% (45% among films), against a bar of 15% and 90% for predicting no change", "least_change_taken_as_resolved": "57%"}, "Tauc gap": {"bar": "missed, with an error in a change of 23%, against a bar of 9% and 39% for predicting no change", "least_change_taken_as_resolved": "26%"}, "mean bond length": {"bar": "missed, with an error in a change of 2.7% among films, against a bar of 2% and 22% for predicting no change", "least_change_taken_as_resolved": "4%"}, "mean coordination number": {"bar": "missed, with an error in a change of 13% (15% among films), against a bar of 10% and 69% for predicting no change", "least_change_taken_as_resolved": "17%"}}}, "atoms_in_the_cell": {"Bi": 5, "O": 71, "Ta": 23, "Ti": 3}, "density_g_per_cm3": 7.625, "youngs_modulus_gpa": 89.84, "mean_coordination": 5.742, "mean_bond_length_angstrom": 2.02, "formation_energy_ev_per_atom": -2.868, "static_dielectric_constant": 22.139, "refractive_index": 2.19, "tauc_gap_ev": 4.337, "bulk_modulus_gpa": 77.426, "shear_modulus_gpa": 34.379, "electronic_dielectric_constant": 4.583, "hse06_gap_between_levels_at_gamma_ev": 4.043, "failures": [], "structure_from_the_learned_potential": {"cubic_cell_side_angstrom": 11.282, "positions_angstrom": {"Bi": [[8.66, 8.193, 0.557], [8.494, 6.563, 5.492], [3.58, 1.517, 10.954], [6.116, 9.241, 7.786], [1.845, 4.394, 1.086]], "O": [[6.709, 2.526, 7.244], [3.764, 6.47, 3.293], [2.754, 8.69, 4.467], [6.9, 10.937, 6.497], [10.511, 8.315, 1.833], [0.9, 4.006, 10.356], [3.181, 10.257, 2.675], [2.956, 10.706, 5.946], [0.895, 10.54, 0.721], [4.215, 2.1, 6.346], [3.946, 8.329, 8.198], [3.234, 4.032, 3.205], [5.198, 10.695, 1.126], [1.164, 6.209, 4.07], [2.664, 6.294, 9.572], [1.384, 8.562, 6.808], [6.898, 5.542, 7.236], [7.9, 9.525, 3.206], [3.198, 6.667, 6.109], [0.961, 0.577, 3.122], [4.709, 4.589, 5.518], [5.414, 9.212, 10.178], [0.021, 7.339, 8.773], [4.767, 10.94, 8.143], [8.833, 0.539, 4.251], [0.582, 6.688, 11.168], [3.315, 1.079, 3.987], [1.619, 7.949, 2.092], [5.757, 2.905, 3.997], [9.902, 4.743, 9.68], [3.825, 3.628, 11.03], [0.683, 5.055, 7.627], [9.685, 6.474, 3.304], [0.423, 9.446, 3.91], [5.373, 8.638, 3.315], [11.103, 4.784, 1.74], [5.107, 6.384, 10.414], [7.458, 1.46, 1.825], [11.123, 2.435, 8.122], [6.029, 0.019, 3.767], [0.405, 11.198, 5.502], [10.056, 2.463, 0.557], [9.194, 4.285, 7.265], [10.451, 4.609, 4.962], [3.995, 7.972, 0.794], [9.156, 7.006, 7.47], [1.609, 0.292, 7.897], [0.091, 1.104, 10.31], [8.697, 1.974, 9.314], [10.264, 8.942, 10.736], [2.299, 3.783, 5.427], [10.534, 2.677, 3.244], [7.102, 4.429, 9.579], [8.097, 4.07, 2.809], [7.874, 10.292, 0.592], [6.156, 4.178, 0.866], [8.165, 6.999, 9.955], [10.513, 10.065, 7.707], [10.441, 7.724, 5.39], [2.174, 8.786, 10.433], [7.376, 10.845, 9.129], [9.24, 0.879, 6.989], [3.345, 1.897, 8.912], [10.007, 0.227, 2.099], [5.018, 9.057, 5.883], [4.792, 1.938, 1.862], [7.551, 8.417, 5.612], [1.572, 2.265, 1.165], [4.67, 4.294, 8.552], [11.073, 2.132, 5.723], [5.695, 1.202, 10.493]], "Ta": [[3.872, 2.801, 4.514], [3.777, 7.879, 10.069], [3.474, 0.751, 7.47], [6.438, 9.548, 4.542], [7.618, 0.921, 7.77], [5.378, 4.593, 10.415], [0.613, 8.658, 0.355], [9.919, 4.527, 3.099], [5.683, 4.12, 7.051], [0.154, 1.021, 0.931], [10.648, 1.047, 4.087], [0.88, 5.748, 9.527], [6.318, 10.751, 10.85], [10.237, 2.724, 9.991], [11.195, 0.594, 7.23], [3.595, 8.186, 2.579], [10.866, 3.874, 6.689], [2.79, 5.487, 4.684], [0.026, 7.686, 3.483], [2.018, 10.564, 4.279], [10.896, 8.293, 7.251], [6.537, 2.986, 2.269], [8.421, 5.607, 8.795]], "Ti": [[8.263, 11.203, 2.58], [4.637, 0.277, 2.615], [3.207, 8.455, 6.34]]}}, "structure_relaxed_by_dft": {"cubic_cell_side_angstrom": 11.22, "positions_angstrom": {"Bi": [[8.67, 8.237, 0.768], [8.004, 5.696, 5.313], [3.766, 1.611, 10.361], [6.461, 8.833, 7.559], [2.402, 4.309, 1.209]], "O": [[6.554, 2.157, 7.548], [3.476, 6.152, 3.171], [2.81, 8.531, 4.489], [7.546, 9.557, 5.854], [10.502, 8.676, 1.988], [0.935, 4.129, 10.392], [2.935, 10.01, 2.581], [2.962, 10.391, 6.093], [1.221, 10.637, 0.553], [4.518, 1.617, 5.978], [4.058, 8.086, 8.102], [2.935, 3.628, 3.348], [4.762, 11.002, 0.751], [1.087, 6.421, 4.361], [2.585, 6.259, 9.599], [1.536, 8.182, 6.906], [6.472, 4.546, 6.33], [8.136, 9.313, 3.049], [3.346, 6.355, 5.979], [0.987, 0.339, 3.115], [3.95, 3.927, 5.55], [5.356, 8.986, 10.227], [10.453, 7.313, 8.291], [4.421, 10.935, 8.514], [8.831, 0.491, 4.305], [0.367, 6.939, 10.956], [3.479, 0.641, 3.941], [1.441, 7.924, 2.189], [5.973, 3.211, 4.039], [10.0, 5.135, 9.646], [4.17, 3.584, 10.871], [0.708, 5.253, 7.628], [9.751, 6.374, 2.917], [0.363, 9.346, 4.522], [5.096, 8.951, 2.92], [0.651, 4.86, 2.232], [5.081, 6.423, 10.541], [7.554, 1.459, 1.718], [10.981, 2.742, 8.125], [6.285, 11.009, 3.471], [0.765, 0.47, 5.493], [9.834, 3.84, 0.861], [9.308, 4.964, 7.132], [10.166, 4.492, 4.748], [3.662, 7.788, 0.777], [7.641, 6.979, 7.184], [1.598, 0.7, 8.008], [10.894, 1.563, 10.834], [8.505, 2.599, 9.876], [10.235, 9.239, 10.862], [1.328, 3.98, 5.53], [10.835, 2.57, 3.069], [7.362, 5.021, 9.447], [8.209, 3.957, 2.934], [7.582, 10.167, 0.69], [6.394, 4.159, 0.808], [8.161, 7.635, 9.822], [10.673, 10.184, 7.274], [10.054, 7.564, 5.34], [2.112, 8.822, 10.229], [7.313, 10.665, 9.112], [9.187, 0.908, 7.87], [3.749, 2.33, 8.262], [9.982, 0.334, 2.099], [5.135, 8.716, 5.779], [4.898, 1.886, 2.315], [6.809, 7.185, 4.172], [1.914, 2.189, 1.1], [4.935, 4.563, 8.504], [10.379, 2.139, 5.802], [6.009, 1.288, 10.212]], "Ta": [[4.23, 2.44, 4.128], [3.678, 7.832, 9.976], [3.427, 0.617, 7.326], [6.638, 9.001, 4.286], [7.632, 1.336, 8.781], [5.652, 4.752, 10.278], [0.631, 8.716, 0.4], [10.128, 4.459, 2.812], [5.177, 3.47, 7.015], [0.49, 0.93, 1.228], [10.626, 1.053, 4.097], [0.763, 5.781, 9.445], [6.184, 10.549, 10.725], [10.224, 3.296, 10.387], [11.059, 0.896, 7.26], [3.428, 7.966, 2.584], [10.882, 4.019, 6.545], [2.545, 5.203, 4.704], [11.08, 7.654, 3.578], [2.056, 10.354, 4.359], [10.958, 8.39, 6.823], [6.716, 3.005, 2.243], [8.619, 6.248, 8.707]], "Ti": [[8.184, 11.148, 2.671], [4.632, 11.003, 2.576], [3.404, 8.126, 6.322]]}}, "run_times": ["melt and quench on the learned potential PET-MAD-S 1.6 (with VASP's single points, to correct its pressure), 6 runs (96 to 102 atoms): 7,610 to 13,563 s each on 4 vCPUs (AMD EPYC).", "r²SCAN+rVV10 relaxation in VASP, 6 runs (96 to 102 atoms): 1,304 to 4,322 s each on 16 vCPUs (AMD EPYC).", "r²SCAN response to a field in VASP, 4 runs (99 to 102 atoms): 1,318 to 4,580 s each on 16 vCPUs (AMD EPYC, Intel Xeon).", "r²SCAN response to a field in VASP (again, by damped steps, as the Born charges had missed their sum rule), 3 runs (99 atoms): 2,343 to 7,143 s each on 16 vCPUs (AMD EPYC, Intel Xeon).", "r²SCAN+rVV10 force constants in VASP, 4 runs (99 to 102 atoms): 626 to 1,201 s each on 16 vCPUs (AMD EPYC).", "r²SCAN+rVV10 elastic constants in VASP, 6 runs (96 to 102 atoms): 932 to 1,418 s each on 16 vCPUs (AMD EPYC, Intel Xeon).", "HSE06 levels in VASP, 4 runs (99 to 102 atoms): 244 to 375 s each on 16 vCPUs (AMD EPYC).", "r²SCAN optical spectrum in VASP, 4 runs (99 to 102 atoms): 758 to 1,109 s each on 16 vCPUs (AMD EPYC)."]}